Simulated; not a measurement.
{"material": "amorphous Zn₄₇Si₂₁Sn₁₇W₁₅ oxide", "nominal_atomic_percent": {"O": 62.69, "Si": 7.84, "Sn": 6.34, "W": 5.6, "Zn": 17.54}, "how_its_cells_were_made": "The learned potential PET-MAD-S 1.6 cooled 6 melts of about 101 atoms (starting temperature 2300 to 4000 K) at 52 to 88 K/ps, with its pressure corrected to DFT's, to 45% of their starting temperature, and then to 300 K in a few ps. VASP, in r²SCAN+rVV10 without spin, then relaxed each glass's atoms and volume at 0 K. Springs kept the hot anions from pairing. So fast a quench leaves more disorder than a real glass has, and the composition may really crystallise or unmix.", "cell": "Number 4 of 6. One cell's values scatter about the glass's.", "atoms_in_the_cell": {"O": 64, "Si": 8, "Sn": 6, "W": 6, "Zn": 18}, "structure": {"method": "A learned potential's quench, last relaxed in r²SCAN+rVV10 by our DFT code.", "cubic_cell_side_angstrom": 10.989, "positions_angstrom": {"O": [[6.95, 9.82, 7.65], [10.34, 9.46, 2.57], [0.66, 7.76, 7.05], [5.42, 6.69, 4.13], [4.82, 10.03, 2.77], [1.63, 4.08, 1.64], [6.79, 3.38, 1.31], [4.17, 1.58, 5.82], [7.27, 3.88, 8.94], [9.38, 4.51, 1.02], [2.98, 6.63, 6.35], [8.59, 9.39, 4.7], [2.42, 4.24, 9.1], [7.11, 8.49, 2.75], [0.03, 5.35, 9.82], [1.8, 0.91, 0.92], [6.79, 6.83, 8.34], [9.15, 0.84, 3.9], [9.69, 5.09, 6.01], [9.12, 8.13, 7.96], [2.53, 6.49, 3.08], [7.67, 9.02, 10.39], [7.85, 6.92, 5.46], [0.69, 4.83, 4.31], [9.96, 2.78, 7.87], [7.02, 0.09, 1.35], [4.24, 1.53, 1.96], [2.51, 9.14, 5.62], [10.75, 10.72, 8.57], [4.54, 5.63, 9.37], [8.24, 1.11, 9.58], [3.72, 4.18, 4.61], [0.05, 9.83, 5.04], [8.77, 3.51, 3.7], [5.53, 1.81, 9.77], [5.97, 2.67, 4.07], [5.3, 8.61, 9.31], [7.61, 5.74, 3.04], [10.31, 7.4, 4.32], [4.43, 10.28, 0.02], [8.98, 0.4, 6.44], [4.52, 3.93, 7.19], [10.79, 2.12, 2.6], [1.96, 10.91, 3.55], [5.02, 7.66, 0.98], [2.23, 10.36, 9.72], [10.65, 2.63, 5.27], [6.5, 1.75, 7.13], [5.77, 9.0, 5.44], [10.42, 10.69, 0.35], [0.51, 7.95, 10.14], [3.97, 3.88, 0.29], [4.31, 10.93, 7.97], [6.51, 4.41, 5.95], [1.06, 4.27, 6.91], [2.42, 6.17, 10.88], [0.19, 6.71, 1.27], [0.08, 2.52, 10.5], [6.78, 0.29, 4.8], [2.94, 8.47, 8.17], [2.17, 9.04, 1.42], [1.47, 1.78, 8.42], [1.45, 0.56, 6.13], [7.17, 6.01, 0.2]], "Si": [[9.82, 2.31, 3.85], [0.74, 6.46, 10.75], [3.36, 4.93, 10.23], [10.07, 8.97, 4.06], [2.23, 8.0, 6.79], [1.58, 10.36, 5.01], [0.06, 4.22, 5.64], [8.33, 0.01, 5.03]], "Sn": [[0.73, 0.66, 10.13], [3.19, 10.69, 1.83], [8.02, 4.95, 4.86], [5.99, 9.37, 1.24], [0.46, 3.65, 8.88], [10.69, 1.1, 7.12]], "W": [[3.86, 9.74, 9.23], [6.66, 7.92, 4.4], [4.98, 3.18, 5.45], [7.72, 4.88, 1.42], [7.47, 8.47, 8.64], [6.99, 2.13, 8.81]], "Zn": [[0.53, 6.44, 3.12], [5.6, 6.84, 10.35], [2.35, 4.46, 3.28], [5.91, 0.82, 3.08], [3.17, 7.4, 1.51], [2.93, 1.32, 7.29], [5.3, 2.41, 0.58], [2.73, 2.63, 1.27], [0.17, 0.27, 2.21], [5.76, 10.93, 6.44], [10.93, 8.81, 8.57], [5.98, 5.04, 7.99], [2.9, 4.94, 7.31], [0.26, 8.82, 0.93], [9.9, 7.12, 6.31], [10.92, 3.45, 1.19], [8.51, 10.92, 0.13], [3.62, 6.52, 4.59]]}}, "density": {"method": "The volume that VASP's r²SCAN+rVV10 gave after the learned potential's quench.", "known_error": "It was 4% from the measured density (root mean square) in 45 oxide glasses and dense films.", "g_per_cm3": 5.31}, "thermal_conductivity": {"method": "Calculated by the harmonic theory of Allen and Feldman, in r²SCAN+rVV10 without spin, by our plane-wave PAW DFT code. That relaxed the cell's atoms again at its volume, to 0.003 eV/Å, and found its force constants by perturbation theory, at 500 eV and Γ. They were interpolated to 4×4×4 wavevectors, with the long-ranged forces of the Born charges. A mode's diffusivity sums its couplings to the others by the heat flux, and we gave that sum's delta function a Gaussian's standard deviation of 1.1 meV, which is four spacings of the lower half of the modes. The modes have Bose–Einstein statistics, and the structure is frozen at every temperature. Anharmonicity, the long free paths of sound waves, any electrons' heat and a film's interfaces are left out.", "known_error": "It usually reads low, and it failed its check on films. For about 55 bulk oxide glasses at room temperature, it gave a median 0.8 of the measured value, and 0.65 to 1.1 for eight in ten. About a quarter of those were measured as diffusivities, which we multiplied by our own heat capacities. For 19 oxide and nitride films the median was 0.8 too, but that range was 0.5 to 1.6, and it predicted the changes between one laboratory's films no better than assuming none. In–Zn and In–Ga–Zn oxides read 0.45 to 0.75, and no oxide of Hf or Zr could be checked. Other temperatures are nearly unchecked, and the cold values can be much lower still, as Si₃N₄'s was at 100 K.", "at_300_k_w_per_m_k": 0.617, "along_x_y_and_z_at_300_k_w_per_m_k": [0.615, 0.637, 0.6], "by_temperature_w_per_m_k": {"100 K": 0.372, "150 K": 0.476, "200 K": 0.541, "250 K": 0.585, "300 K": 0.617, "400 K": 0.659, "500 K": 0.684, "600 K": 0.7}}, "dielectric_response": {"method": "Perturbation theory in r²SCAN+rVV10 by our DFT code, on a shifted 2×2×2 mesh, with the ions' part from the harmonic modes at Γ. One soft mode can dominate that part in a cell.", "known_error": "These weren't themselves checked against measurements. In 356 oxide cells both constants were a median 2% above those of a method in VASP, whose static constant erred by about 25% against measured oxides. That one was 1.6 to 1.8 times too high for five of nine films with much La or Zr, and only 0.4 to 0.6 of the four highest measured constants, those of Nb₂O₅, SrTa₂O₆, LaLuO₃ and a bismuth borate.", "electronic_dielectric_constant": 3.46, "static_dielectric_constant": 10.9, "mean_born_charges_e": {"O": -1.88, "Si": 3.37, "Sn": 3.96, "W": 4.82, "Zn": 2.25}}, "run_times": ["r²SCAN+rVV10 relaxation, perturbation theory with a field and Allen–Feldman sums in our DFT code (102 atoms): 652 s on 16 vCPUs (AMD EPYC)."]}